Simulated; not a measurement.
{"film": "amorphous In₂O₃", "defect": "two added H, from a split H₂", "method": "Plane-wave PAW DFT in VASP 6.6.1, with the potentials In_d, Ga_d_GW, Zn, O and H, at 450 eV, in a periodic amorphous cell of about 72 metal atoms, made self-consistent at the one k-point (¼, ¼, ¼). Each run begins with a rough one in PBEsol, which in a charged cell gives a BRMIX warning, as it starts from neutral atoms. Every run is a single point at a structure that r²SCAN relaxed in our DFT code, in a cell that a learned potential had quenched. A defect's structure is a minimum from a search about one site. It needn't be the lowest there, nor its charge the stable one. The cell has one defect for about 100 O, and a uniform background cancels any charge. Its O are matched to the perfect film's by the least movement, which also names any vacant site, and a distance from the defect is from the nearest of that site and its H. r²SCAN and LAK are meta-GGAs, and HSE06 is a screened hybrid. A quadrupole coupling, as NMR sees it, is C_Q = eQV_zz/h, where V_zz is the largest principal value in size of the electric field gradient at the nucleus, with the atoms at rest and no spin. η is that tensor's asymmetry, from 0 to 1, and near 1 the sign of C_Q means little. Q is 2.85783 for ²H, −25.58 for ¹⁷O, 772 for ¹¹⁵In, 107 for ⁷¹Ga and 122 for ⁶⁷Zn, in mb (Pyykkö, Mol. Phys. 116, 1328, 2018), the last good to 8%. The cores are frozen, so their polarisation is left out. The atoms described are any H, any hydroxyl's O, the nearest metal to any H on metal and, where electrons are trapped, the nearby metal or pair of metals whose spheres gain most s electrons in r²SCAN. Beside an H, those must also match the metals that hold the electrons in our DFT code. If that leaves no O or no metal, the most changed one is added, which is that within 4 Å whose 1s level the defect moves most, up or down. In, Ga and Zn count as bonded to O within 2.65, 2.35 and 2.5 Å, and to H within 2.45, 2.2 and 2.25, and H to O within 1.3.", "film's_making": "The film is modelled by 7 cubic, periodic and stoichiometric cells of 180 atoms, with no surface and no hydrogen of their own. A learned potential cooled each from a melt, at 30 K/ps from 1,900 to 700 K, at no pressure. Most compositions were cooled more slowly, but those like this one then tend to crystallise. 5 more of this film's cells were dropped for beginning to crystallise. r²SCAN relaxed the cells to zero pressure, though a cube keeps a shear stress of about 1 GPa, and aged them: it put a vacancy (neutral, and +2) or a proton at each O, or a hydride beside each metal atom, relaxed, undid that and relaxed again, and kept any form that was over 0.04 eV lower with no O–O or metal–metal bond. A wider search can still find lower ones. A sputtered or ALD film isn't made so, and its structure may differ.", "known_errors": "Against PySCF's r²SCAN with all electrons in 11 small molecules, the gradients at In, Ga and Zn were on average 10 to 12% too small with the usual potentials, and 2 to 4% with semicore ones, which free the next s and p shells. With either they were about 4% too small at O, and 3% too large at H. In four cells of amorphous InGaZnO₄, semicore potentials raised In's by 10%, Ga's by 9% and Zn's by 4%. No value here is corrected for that. In five defects' cells with the usual potentials, a cutoff of 600 eV or four k-points moved an element's in r²SCAN by under 1% on average. No larger cell was tried, and no second code has repeated a film.", "lab_check": "Against seven measured couplings of Zn, Ga and O in crystalline oxides and hydroxides, r²SCAN's median miss was 20%, which misses our bar of 15%, LAK's 20% and HSE06's 18%. r²SCAN's were 20 to 26% too small at three Ga, 43% at the one Zn, and up to 17% too large at three O. With semicore potentials, which we tried afterwards, its median miss was 18%. We found none at In or H, or in a film.", "series": "Quadrupole couplings: split H₂ molecules in amorphous In₂O₃", "cell": {"name": "cell 4, site 80", "atoms_with_no_defect": "In72 O108", "side_Å": 13.44, "film's_density_g/cm³": 6.77}, "charge": "0", "hydrogen_is": "one H on metal and a hydroxyl", "atoms_within_4_Å_of_the_defect_or_described_below,_by_their_numbers_in_this_cell,_xyz_in_Å": "H 180: 0.00 0.00 0.00; H 181: -0.12 0.15 -1.63; O 147: 0.80 -0.28 0.47; In 34: -0.92 1.56 -2.25; O 173: 2.11 -0.65 -2.70; In 63: 2.06 -1.60 -0.84; O 159: -2.80 0.88 -1.24; O 120: 0.56 1.65 -3.94; In 53: 2.47 1.19 0.74; In 25: 0.93 -1.31 2.41; O 76: -1.98 -0.26 -3.88; O 88: -2.44 -1.54 1.07; O 104: -0.67 -0.03 3.04; O 119: 2.07 2.43 -1.08; O 139: -1.05 3.11 -0.71; In 16: 2.58 1.37 -2.95; In 10: -3.05 -1.15 -0.97; In 21: -0.31 0.02 -4.96; O 80: -2.19 -2.55 -2.26; O 163: 1.39 2.68 1.71; O 86: 3.53 -0.35 -0.09; In 66: -2.76 2.23 0.41; O 90: 2.32 -2.50 1.15; In 48: 0.00 1.97 3.07; O 112: 0.92 -3.34 -1.24; O 103: 2.71 -0.14 2.61; O 82: -0.18 -3.07 2.20; O 125: -2.49 2.59 -3.30; O 145: -1.76 2.72 2.18", "about_this_form": ["The film doesn't go back once this defect is undone, so its changes include a lasting rearrangement."], "nuclei": [{"nucleus": "²H of atom 180", "is": "a hydroxyl's H", "neighbours_(and_how_many_O_each_metal_has)": "nearest O at 0.969 and 3.08 Å; its O has In at 2.21 Å (6 O), In at 2.24 Å (6 O), In at 2.25 Å (6 O); H at 1.64 Å", "C_Q_MHz": {"r²SCAN": 0.285, "LAK": 0.284, "HSE06": 0.286}, "η": {"r²SCAN": 0.02, "LAK": 0.02, "HSE06": 0.02}}, {"nucleus": "²H of atom 181", "is": "an H on metal", "neighbours_(and_how_many_O_each_metal_has)": "In at 1.74 Å (4 O); nearest O at 2.33 and 2.60 Å; H at 1.64 Å", "C_Q_MHz": {"r²SCAN": 0.061, "LAK": 0.063, "HSE06": 0.061}, "η": {"r²SCAN": 0.13, "LAK": 0.12, "HSE06": 0.13}}, {"nucleus": "¹⁷O of atom 147", "is": "a hydroxyl's O", "neighbours_(and_how_many_O_each_metal_has)": "In at 2.21 Å (6 O), In at 2.24 Å (6 O), In at 2.25 Å (6 O); H at 0.969 Å", "from_the_defect_Å": 0.97, "in_the_perfect_film": "In at 2.12 Å (6 O), In at 2.12 Å (6 O), In at 2.13 Å (6 O)", "moved_from_there_Å": 0.23, "in_the_perfect_film_in_r²SCAN": {"C_Q_MHz": 2.62, "η": 0.44}, "C_Q_MHz": {"r²SCAN": -5.94, "LAK": -6.09, "HSE06": -5.97}, "η": {"r²SCAN": 0.11, "LAK": 0.12, "HSE06": 0.1}}, {"nucleus": "¹¹⁵In of atom 34", "is": "the nearest metal to an H on metal", "neighbours": "O at 2.15, 2.18, 2.24 and 2.25 Å; H at 1.74 Å; nearest metal In at 3.18 Å", "from_the_defect_Å": 1.74, "in_the_perfect_film": "O at 2.13, 2.15, 2.15, 2.16 and 2.17 Å; nearest metal In at 3.14 Å", "moved_from_there_Å": 0.22, "in_the_perfect_film_in_r²SCAN": {"C_Q_MHz": 250, "η": 0.61}, "C_Q_MHz": {"r²SCAN": -388, "LAK": -386, "HSE06": -407}, "η": {"r²SCAN": 0.58, "LAK": 0.57, "HSE06": 0.57}}], "other_atoms_within_4_Å": {"columns": "the atom (and its neighbours), its distance from the defect in Å, C_Q in MHz in the perfect film in r²SCAN, the same here in r²SCAN, LAK and HSE06, and η here in r²SCAN", "rows": ["O 173 (In3, was In4) 2.60 -2.74 -3.13 -2.89 -3.31 0.60", "In 63 (6 O) 2.74 182 239 237 251 0.26", "O 159 (In4, was In3) 2.81 3.71 2.95 2.68 3.16 0.92", "O 120 (In4) 2.84 1.95 -3.63 -3.46 -3.78 0.45", "In 53 (6 O) 2.84 235 -284 -283 -298 0.38", "In 25 (6 O) 2.90 164 157 156 166 0.74", "O 76 (In3) 2.95 4.81 4.51 4.23 4.73 0.86", "O 88 (In3) 3.08 6.00 5.79 5.40 6.06 0.45", "O 104 (In4) 3.11 2.60 2.77 2.55 2.89 0.09", "O 119 (In4) 3.21 -1.96 -1.66 -1.53 -1.79 0.57", "O 139 (In4) 3.23 2.62 -2.47 -2.30 -2.64 0.71", "In 16 (6 O) 3.24 -142 -279 -279 -295 0.23", "In 10 (5 O) 3.28 151 145 144 151 0.17", "In 21 (4 O, was 5 O) 3.34 -309 293 289 313 0.81", "O 80 (In3) 3.46 5.98 6.37 5.85 6.66 0.36", "O 163 (In4) 3.47 -2.18 -1.90 -1.77 -2.02 0.77", "O 86 (In4) 3.54 2.05 2.43 2.26 2.60 0.29", "In 66 (5 O) 3.57 152 198 196 208 0.64", "O 90 (In4) 3.60 -3.15 -2.95 -2.71 -3.11 0.62", "In 48 (5 O) 3.65 69 -96 -96 -101 0.69", "O 112 (In4) 3.66 1.88 2.20 1.92 2.44 0.38", "O 103 (In4) 3.77 -2.10 -1.72 -1.58 -1.86 0.57", "O 82 (In4) 3.78 0.89 1.21 1.13 1.26 0.05", "O 125 (In4) 3.79 2.75 -2.43 -2.28 -2.56 0.91", "O 145 (In3) 3.90 6.11 6.12 5.77 6.36 0.26"]}, "run_times": ["r²SCAN ground state, with core levels and field gradients, in VASP, 2 runs (180 to 182 atoms): 351 to 721 s each on 16 vCPUs (AMD EPYC).", "LAK ground state, with core levels and field gradients, in VASP (182 atoms): 754 s on 16 vCPUs (Intel Xeon).", "HSE06 ground state, with core levels and field gradients, in VASP (182 atoms): 2,417 s on 16 vCPUs (AMD EPYC)."]}